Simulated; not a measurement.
{"formula": "Fe3Al3Si2", "space_group": "P-1", "property": "plasma frequency and Fermi velocity", "method": {"name": "r²SCAN", "program": "The DFT code and BoltzTraP2 26.3.1", "known_error": "In our tests on 28 metals, its plasma frequencies missed the measured ones by 13% in the median and were mostly too high, most of all in the magnets Fe and FeSn, at 1.7 and 2.6 times the measured."}, "notes": ["BoltzTraP2 interpolated the bands from 727 irreducible k-points. The sums over the Fermi surface are at 300 K, without spin–orbit coupling. The plasma frequency is Drude's, unscreened. All electrons are taken to have one mean free path λ, which isn't calculated. Correlations that make electrons heavier are left out.", "These are the figures of the magnetic order that is given, and can change much with that order.", "The remaining notes are on the crystal's structure and ground state.", "r²SCAN puts the magnetic metals Cr, Fe and Co too low in energy beside many of their compounds, so one that has been made can seem unstable, most of all where that element is among its competing phases.", "r²SCAN can give a metal moments that are too large, or that the real one lacks, and can choose the wrong order."], "structure": {"cell": {"a": 4.656, "b": 6.196, "c": 7.367, "alpha": 103.99, "beta": 99.92, "gamma": 97.73}, "sites": [["Fe", "2i", 0.0701, 0.3286, 0.4204], ["Fe", "2i", 0.1384, 0.3382, 0.0468], ["Fe", "2i", 0.2745, 0.9917, 0.2325], ["Al", "2i", 0.2183, 0.9564, 0.891], ["Al", "2i", 0.2813, 0.0531, 0.5704], ["Al", "2i", 0.4572, 0.6165, 0.6712], ["Si", "2i", 0.0465, 0.6459, 0.2747], ["Si", "2i", 0.4138, 0.6735, 0.0653]], "relaxed_in": "r²SCAN", "starting_structure": "a calculated one from the Alexandria database"}, "values": {"plasma_frequency_eV": 1.09, "rms_fermi_velocity_1e5_m_per_s": 1.32, "resistivity_times_mean_free_path_1e-16_ohm_m2": 61.5, "lowest_plasma_frequency_eV": 0.69, "highest_plasma_frequency_eV": 1.54, "resistivity_times_mean_free_path_along_best_axis_1e-16_ohm_m2": 33.8, "resistivity_times_mean_free_path_along_worst_axis_1e-16_ohm_m2": 128}, "ground_state": {"method": "r²SCAN", "program": "dft", "energy_above_hull_meV_per_atom": 95, "magnetic_order": "antiferromagnetic"}, "notes_on_the_results": {"notes": ["The plasma frequency is 1.54 eV at 22° from [110], 0.83 at 6° from [1−11] and 0.69 at 4° from [1−1−1], with a root mean square of 1.09. On their own k-mesh, these sums have 0.32 states per eV and atom at the Fermi level.", "The resistivity times λ is 33.8 × 10⁻¹⁶ Ω m² at 21° from [110], 87.6 at 9° from [1−11] and 128 at 5° from [1−1−1], with a harmonic mean of 61.5."]}, "run_times": {"this_property": ["r²SCAN single point with band energies, 7 runs (32 atoms, 270 k-points, spin-polarised): from 2.9 min (bands at 106 k-points) to 7.2 min (bands at 320 k-points) on 16 vCPUs (AMD EPYC), summing to 31 min.", "BoltzTraP2, band interpolation and Boltzmann transport, 3 runs (32 atoms, 16 bands): from 4 s (106 irreducible k-points) to 9 s (727 irreducible k-points) on 4 vCPUs (Intel Xeon), summing to 17 s.", "Together these used 8.3 vCPU-hours."]}}